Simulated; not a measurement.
{"formula": "Cr2FePd8", "space_group": "C2/m", "property": "plasma frequency and Fermi velocity", "method": {"name": "r²SCAN", "program": "The DFT code and BoltzTraP2 26.3.1", "known_error": "In our tests on 28 metals, its plasma frequencies missed the measured ones by 13% in the median and were mostly too high, most of all in the magnets Fe and FeSn, at 1.7 and 2.6 times the measured."}, "notes": ["BoltzTraP2 interpolated the bands from 10664 irreducible k-points. The sums over the Fermi surface are at 300 K, without spin–orbit coupling. The plasma frequency is Drude's, unscreened. All electrons are taken to have one mean free path λ, which isn't calculated. Correlations that make electrons heavier are left out.", "These are the figures of the magnetic order that is given, and can change much with that order.", "The remaining notes are on the crystal's structure and ground state.", "r²SCAN puts the magnetic metals Cr, Fe and Co too low in energy beside many of their compounds, so one that has been made can seem unstable, most of all where that element is among its competing phases.", "r²SCAN can give a metal moments that are too large, or that the real one lacks, and can choose the wrong order."], "values": {"plasma_frequency_eV": 2.4, "rms_fermi_velocity_1e5_m_per_s": 2.05, "resistivity_times_mean_free_path_1e-16_ohm_m2": 20.1, "lowest_plasma_frequency_eV": 2.24, "highest_plasma_frequency_eV": 2.65, "resistivity_times_mean_free_path_along_best_axis_1e-16_ohm_m2": 18.2, "resistivity_times_mean_free_path_along_worst_axis_1e-16_ohm_m2": 22.4}, "structure": {"cell": {"a": 13.858, "b": 3.94, "c": 6.122, "beta": 106.06}, "sites": [["Cr", "4i", 0.2752, 0, 0.3598], ["Fe", "2a", 0, 0, 0], ["Pd", "4i", 0.0949, 0, 0.4513], ["Pd", "4i", 0.1793, 0, 0.9145], ["Pd", "4i", 0.3605, 0, 0.813], ["Pd", "4i", 0.4565, 0, 0.2683]], "relaxed_in": "r²SCAN", "starting_structure": "a calculated one from the Alexandria database"}, "ground_state": {"method": "r²SCAN", "program": "dft", "energy_above_hull_meV_per_atom": 19, "magnetic_order": "antiferromagnetic"}, "notes_on_the_results": {"notes": ["The plasma frequency is 2.65 eV along [10−1], 2.30 along b and 2.24 at 22° from the normal to the ab plane, with a root mean square of 2.40. On their own k-mesh, these sums have 0.77 states per eV and atom at the Fermi level.", "The resistivity times λ is 18.2 × 10⁻¹⁶ Ω m² at 2° from [10−1], 20.0 along b and 22.4 at 23° from the normal to the ab plane, with a harmonic mean of 20.1."]}, "run_times": {"this_property": ["r²SCAN single point with band energies, 83 runs (22 atoms, 280 k-points, spin-polarised): from 51 s (bands at 160 k-points) to 3.2 min (bands at 232 k-points) on 16 vCPUs, summing to 2.8 h.", "BoltzTraP2, band interpolation and Boltzmann transport, 4 runs (22 atoms): from 4 s (24 bands, 72 irreducible k-points) to 9 s (26 bands, 1,314 irreducible k-points) on 4 vCPUs (AMD EPYC), summing to 22 s.", "BoltzTraP2, band interpolation and Boltzmann transport, 2 runs (22 atoms, 26 bands): 40 s (3,726 irreducible k-points) and 5.2 min (10,664 irreducible k-points) on 32 vCPUs (Intel Xeon).", "Together these used 48 vCPU-hours."]}}